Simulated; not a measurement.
{"formula": "CsInGa2Cl8", "space_group": "P-3", "property": "effective masses", "method": {"name": "r²SCAN+rVV10 without spin–orbit coupling or phonons, as the bare bands' conductivity masses, averaged over each edge's carriers at 300 K", "program": "The DFT code and BoltzTraP2 26.3.1", "known_error": "We have no test on bands as narrow as its holes', whose masses depend strongly on the functional, and whose real carriers often hop as small polarons, while in our tests the electrons' masses of 12 semiconductors were 8% off HSE06's."}, "notes": ["A carrier's mass is the harmonic mean over directions.", "The distance to the next band is the least at one k-point, among the states within 0.1 eV of the edge.", "Coordinates of k are in the reciprocal axes of the conventional cell.", "The remaining notes are on the crystal's structure and ground state.", "The gap of a halide in r²SCAN+rVV10 is typically 25 to 35% too narrow, by our tests."], "structure": {"cell": {"a": 6.454, "c": 10.32}, "sites": [["Cs", "1a", 0, 0, 0], ["In", "1b", 0, 0, 0.5], ["Ga", "2d", "1/3", "2/3", 0.2213], ["Cl", "2d", "1/3", "2/3", 0.0099], ["Cl", "6g", 0.0042, 0.3546, 0.2886]], "relaxed_in": "r²SCAN+rVV10", "starting_structure": "a calculated one from the Alexandria database"}, "values": {"electron_mass_mₑ": 0.6, "electron_masses_by_direction_mₑ": {"in the ab plane": 0.59, "along c": 0.62}, "electron_density_of_states_mass_mₑ": 0.58, "effective_density_of_conduction_states_at_300_K_per_cm3": 1.1e+19, "conduction_bottom_at": "A", "distance_to_the_next_conduction_band_eV": 0.66, "hole_mass_mₑ": 4.7, "hole_masses_by_direction_mₑ": {"in the ab plane": 15, "along c": 1.9}, "hole_density_of_states_mass_mₑ": 9.5, "effective_density_of_valence_states_at_300_K_per_cm3": 7.4e+20, "valence_top_at": "near k = (0.01, 0.16, 0.5)", "distance_to_the_next_valence_band_eV": 1.32}, "ground_state": {"method": "r²SCAN+rVV10", "program": "dft", "energy_above_hull_meV_per_atom": 21, "magnetic_order": "none"}, "notes_on_the_results": {"notes": ["The valence band comes within 0.02 eV of its top at A too."]}, "run_times": {"this_property": ["r²SCAN+rVV10 single point with band energies, 5 runs (12 atoms, 24 k-points): from 7 s (bands at 148 k-points) to 18 s (bands at 320 k-points) on 16 vCPUs, summing to 59 s.", "r²SCAN+rVV10 single point with band energies (12 atoms, 24 k-points, bands at 1 k-point): 9 s on 4 vCPUs (Intel Xeon).", "BoltzTraP2, band interpolation and Boltzmann transport (12 atoms, 3 bands, 389 irreducible k-points): 5 s on 4 vCPUs (AMD EPYC).", "Together these used 17 vCPU-minutes."]}}